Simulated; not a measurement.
{"formula": "ZnInGaO4", "space_group": "R3m", "property": "band gap under pressure", "method": {"name": "r²SCAN, from cells of slightly less and more volume with the shape and atoms relaxed, at 0 K", "program": "dft", "known_error": "In our tests of r²SCAN on nine mostly stiff crystals without moments, the gap's dE/d ln V was on average 1.0 eV from the measured one and its dE/dP 7 meV per GPa, though a soft crystal's error per GPa can be many times that."}, "notes": ["The remaining notes are on the crystal's structure and ground state.", "The gap of an oxide of Zn, Cd, In or tetravalent Sn in r²SCAN is often half the real one."], "structure": {"cell": {"a": 3.311, "c": 25.763}, "sites": [["Zn", "3a", 0, 0, 0], ["In", "3a", 0, 0, 0.2157], ["Ga", "3a", 0, 0, 0.4316], ["O", "3a", 0, 0, 0.0978], ["O", "3a", 0, 0, 0.3553], ["O", "3a", 0, 0, 0.5074], ["O", "3a", 0, 0, 0.9235]], "relaxed_in": "r²SCAN", "starting_structure": "a calculated one from the Materials Project"}, "values": {"gap_slope_with_pressure_meV_per_GPa": 21.6, "gap_slope_with_log_volume_eV": -3.9, "least_direct_gap_slope_with_log_volume_eV": -3.9, "hydrostatic_bulk_modulus_GPa": 181}, "ground_state": {"method": "r²SCAN", "program": "dft", "energy_above_hull_meV_per_atom": 22, "band_gap_eV": 1.77, "magnetic_order": "none"}, "notes_on_the_results": {"notes": ["With 2% less and more volume (steps of 0.02 in ln V), and the shape and atoms relaxed, the pressure changes by +3.78 and −3.45 GPa, which is a bulk modulus of 181 GPa. Each 1% of volume changes a by 0.33% and c by 0.34%.", "The r²SCAN gap changes by +78 meV when squeezed and by −78 meV when stretched, so dE/d ln V is −3.90 eV and dE/dP is 21.6 meV per GPa.", "The gap stays direct, so the least direct gap has nearly the same slope."]}, "run_times": {"this_property": ["r²SCAN relaxation in a fixed cell, 5 runs (7 atoms, 578 k-points): from 16 s to 35 s (both of those: 3 steps) on 4 vCPUs, summing to 2.2 min.", "r²SCAN single point with band energies, 3 runs (7 atoms, 121 k-points, bands at 56 k-points): 5 to 6 s each on 4 vCPUs (AMD EPYC), summing to 17 s.", "Together these used 10 vCPU-minutes."]}}